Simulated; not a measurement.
{"formula": "LaMn4Sb12", "space_group": "Im-3", "property": "altermagnetism and spin splitting", "method": {"name": "r²SCAN", "program": "dft", "known_error": "Its classing of a given order agreed with a second analysis for all 137 antiferromagnets in our tests, so it is as sure as the calculated order and structure."}, "notes": ["The values leave out spin–orbit coupling.", "The remaining notes are on the crystal's structure and ground state.", "r²SCAN can give a metal moments that are too large, or that the real one lacks, and can choose the wrong order."], "caution": "The crystal's structure or ground state is in some doubt; see the notes after the results.", "values": {"is_altermagnet": false, "largest_spin_moment_within_a_sphere_μB": 3.5, "best_other_order_less_best_altermagnet_meV_per_magnetic_atom": -38}, "structure": {"cell": {"a": 9.571}, "sites": [["La", "2a", 0, 0, 0], ["Mn", "8c", 0.25, 0.25, 0.25], ["Sb", "24g", 0, 0.1505, 0.3384]], "relaxed_in": "r²SCAN", "starting_structure": "a calculated one from the Alexandria database"}, "ground_state": {"method": "r²SCAN", "program": "dft", "energy_above_hull_meV_per_atom": 86, "magnetic_order": "antiferromagnetic"}, "notes_on_the_results": {"notes": ["In the calculated order, spins are opposed in 1/3 of the Mn–Mn pairs at 4.79 Å and in 2/3 at 6.77 Å. The real crystal's pattern can be another.", "It isn't an altermagnet, since a translation takes one spin's atoms to the other's, which makes the two spins' bands the same at every k-point. Of the orders that were searched, the best altermagnet lies 38 meV per Mn higher. That compares the best order of each sort on the structure and k-points of the search's rougher runs, and so leaves out what each gains by relaxing.", "The remaining notes are on the crystal's structure and ground state.", "In its magnetic order, a distortion strains the crystal by up to 0.3% and shifts atoms by up to 0.02 Å, which is averaged out in the structure that is given."]}}